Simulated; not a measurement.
{"formula": "Ba3CaGa4", "space_group": "C2/m", "property": "orbital make-up of the electronic states", "method": {"name": "r²SCAN, with Löwdin's projections of the states", "program": "our DFT code", "known_error": "In our tests on 61 crystals, our DFT code and VASP agreed within 0.05 eV on a centre and 1 point on a share nine times in ten, but another choice of orbitals often changes a share by 10 to 60% of itself, and typically moves a centre by 0.1 eV, or by 0.3 for an early metal's d and 0.7 for a metal's p."}, "notes": ["Our DFT code projects the states on free atoms' orbitals, made orthogonal by Löwdin's method, and our own script averages over energy, so counts and shares are approximate.", "A shell's centre is the mean energy of the middle 80% of its filled states, over all its element's atoms, and its marks are the means around their 10% and 90% points. Its count includes its share of the bonds, so a formally empty shell has one too.", "Energies are from the Fermi level, and states are counted down to −17 eV. A shell may have gaps between its marks, so its centre is a mean and needn't be a level. Weight in a distant band can pull a mark far out, and the centre too.", "Densities of states are of both spins, and are converged to about 5%, except beside narrow peaks and in dips. Those at the Fermi level are averaged over about 0.1 eV, so beside a steep edge they take in its tail.", "The rest of the states lies in shells that aren't named, such as most elements' outer s, or in no orbital, as between the atoms. Most metals' empty p shells aren't projected on, so their neighbours' counts and shares take in part of that weight.", "The empty d shells of Ba and Ca are projected on for the shares, and not for the counts.", "The d shells of Ba and Ca are wide enough to take in part of the neighbours' states, so their weight at the Fermi level can be too high.", "These states are calculated without spin–orbit coupling, which would split Ba 5p."], "caution": "The crystal's structure or ground state is in some doubt; see the notes after the results.", "values": {"filled_shells": {"Ba 5p": {"electrons_per_atom": 6.0, "centre_eV": -14.07, "lower_mark_eV": -14.4, "upper_mark_eV": -13.7}, "Ga 4s": {"electrons_per_atom": 1.3, "centre_eV": -5.84, "lower_mark_eV": -7.7, "upper_mark_eV": -2.7}, "Ga 4p": {"electrons_per_atom": 2.8, "centre_eV": -1.51, "lower_mark_eV": -6.1, "upper_mark_eV": -0.2}}, "states_at_the_fermi_level_per_eV_per_atom": 0.84, "mean_states_per_eV_per_atom_in_ranges_from_the_fermi_level": {"−1.5 to 0 eV": 0.8, "−0.3 to 0 eV": 1.08, "0 to 0.3 eV": 0.73, "0 to 1.5 eV": 0.7}, "shares_at_the_fermi_level_percent": {"Ga 4p": 50, "Ba 5d": 35, "Ca 3d": 8, "Ga 4s": 1, "the rest": 6}, "states_at_the_fermi_level_per_eV_per_atom_of_its_element": {"Ba 5d": 0.79, "Ca 3d": 0.52, "Ga 4s": 0.02, "Ga 4p": 0.83}}, "structure": {"cell": {"a": 10.793, "b": 7.621, "c": 8.735, "beta": 125.2}, "sites": [["Ba", "2a", 0, 0, 0], ["Ba", "4i", 0.4506, 0, 0.701], ["Ca", "2c", 0, 0, 0.5], ["Ga", "8j", 0.231, 0.168, 0.8636]], "relaxed_in": "r²SCAN", "starting_structure": "a calculated one from the Alexandria database"}, "ground_state": {"method": "r²SCAN", "program": "our DFT code", "energy_above_hull_meV_per_atom": 101, "magnetic_order": "ferromagnetic", "kind_of_order_is_decided_in_this_method": false}, "notes_on_the_results": {"notes": ["Within 1.5 eV of the Fermi level the density of states, per eV and atom and averaged over about 0.1 eV, is highest (1.11) at −0.20 eV. It stays above half of that from −1.38 to +0.28 eV. Within 1.5 eV of the Fermi level it is lowest (0.19) at +0.45 eV.", "The remaining notes are on the crystal's structure and ground state.", "The magnetic order is undecided, since no order with opposed spins was tried. DFT often gives a metal weak moments that the real one lacks, so this one's may not be real."]}, "run_times": {"this_property": ["Our DFT code, r²SCAN single point with density of states, 2 runs (8 atoms, 7×7×7 k-mesh, 12×12×12 k-mesh for the density of states, spin-polarised): 3.3 to 3.4 min each on 16 vCPUs (Intel Xeon).", "Of these, the runs added for the analysis of the shells (methods run: r²SCAN) used 53 vCPU-minutes.", "Of these, the runs added for the analysis of the Fermi level (methods run: r²SCAN) used 54 vCPU-minutes.", "A calculation may also rest on runs that weren't added for it."]}}